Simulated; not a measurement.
{"formula": "CaPd2Al3", "space_group": "P6/mmm", "property": "surface energy and work function", "of": {"face": "(1 0 -1 0)", "termination": "half a plane of Al, with Pd at 1.08 Å beneath it as cut"}, "method": {"name": "r²SCAN on a slab", "program": "dft", "known_error": "In our r²SCAN tests, work functions were 0.2 eV too low on average and up to 0.7 (37 faces of 16 crystals), and five elements' mean surface energies within 21% of measurement; compounds' are untested."}, "notes": ["The surface stress is rough: in our test on one face of a metal, it went from 0.8 to 1.9 N/m with the mesh and the thickness.", "The cut leaves half of one plane on each side, and a face that ends in a whole plane can have very different values.", "The cut breaks 20.2 Ca–Al (3.27 to 3.43 Å), 10.1 Al–Al (2.80 Å), 10.1 Ca–Pd (3.23 Å) and 10.1 Pd–Al (2.58 Å) bonds per nm², for the two new faces together.", "The slab is bare and stoichiometric. A learned potential (PET-OMat) chose its cut and starting positions, from which r²SCAN relaxed it. A reconstruction may have been missed, and no other thickness was tried."], "structure": {"cell": {"a": 9.363, "c": 4.236}, "sites": [["Ca", "1a", 0, 0, 0], ["Ca", "2d", "1/3", "2/3", 0.5], ["Pd", "6l", 0.1833, 0.3666, 0], ["Al", "3f", 0.5, 0, 0], ["Al", "6k", 0.3036, 0, 0.5]], "relaxed_in": "r²SCAN", "starting_structure": "a measured one from the Crystallography Open Database", "slab": {"atoms": 36, "thickness_A": 16.2, "surface_cell": {"a": 4.24, "b": 9.36, "gamma": 90.0}}}, "values": {"surface_energy_J_per_m2": 1.37, "work_function_eV": 4.16, "tensile_surface_stress_averaged_over_directions_N_per_m": 1.0, "outer_atoms_move_out_from_slab_middle_A": {"Al": -0.13}}, "ground_state": {"method": "r²SCAN", "program": "dft", "energy_above_hull_meV_per_atom": 0, "magnetic_order": "none"}, "notes_on_the_results": {"notes": ["Another cut of this face gives 1.37 J/m², as the mean of its two sides."]}, "run_times": {"this_property": ["The learned potential PET-OMat, first guess at the structure, which DFT may not use (18 atoms): 13 s on 4 vCPUs (AMD EPYC).", "The learned potential PET-OMat, screening and relaxations of candidate slabs, 4 runs (at most 112 atoms): from 33 s (1 face) to 2.9 min (9 faces) on 16 vCPUs, summing to 5.7 min.", "r²SCAN relaxation in a fixed cell, 5 runs (cell with vacuum): from 33 s (54 atoms, 16 k-points, 5 steps) to 2.6 min (108 atoms, 15 k-points, 5 steps) on 16 vCPUs (AMD EPYC), summing to 5.7 min.", "r²SCAN single point, 9 runs: from 14 s (18 atoms, 576 k-points) to 2.7 min (108 atoms, 28 k-points, cell with vacuum) on 16 vCPUs (AMD EPYC), summing to 9.4 min.", "Together these used 5.6 vCPU-hours.", "These runs were for 5 cuts of its faces together."]}}